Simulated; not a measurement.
{"formula": "Zn3P2S8", "space_group": "P-4n2", "property": "point defect", "of": {"defect": "Cu on Zn's site", "site": ["Zn", "2a", 0, 0, 0]}, "method": {"name": "r²SCAN supercell at one k-point, searched from several starting structures in PBEsol, corrected for its size, and set against HSE06's band edges", "program": "VASP 6.6.1, with our DFT code for the band edges and the permittivity, and pydefect 0.10.1 for the correction", "known_error": "Twenty-nine levels of Ti to Cu, nearly all in tetrahedral semiconductors, were 0.2 eV from measured ones on average, but both in gaps of over 3.5 eV were 0.8 too high; formation energies were 0.5 eV off for Schottky and Frenkel pairs, nearly all in halides, and a like calculation of neutral oxygen vacancies was 0.8 eV off."}, "notes": ["Where Cu has a partly filled d or f shell, its levels are less sure, since r²SCAN misplaces such a shell.", "The remaining notes are on the crystal's structure and ground state.", "The gap in r²SCAN is typically 20 to 30% too narrow, by our tests."], "caution": "Some of these results are doubtful; see the notes after them.", "structure": {"cell": {"a": 7.833, "c": 9.096}, "sites": [["Zn", "2a", 0, 0, 0], ["Zn", "4h", 0, 0.5, 0.0154], ["P", "4f", 0.2423, 0.2577, 0.25], ["S", "8i", 0.0235, 0.7485, 0.8622], ["S", "8i", 0.0312, 0.237, 0.3749]], "relaxed_in": "r²SCAN", "starting_structure": "a measured one from the Crystallography Open Database"}, "values": {"host_band_gap_eV": 3.46, "stable_charges": [0, -1], "further_charges_may_be_stable": true, "transition_levels": [{"charges": "0/-1", "above_valence_band_eV": 0.9, "below_conduction_band_eV": 2.56}], "formation_energy_with_fermi_level_at_valence_band_top_eV": {"+2": 1.19, "+1": 0.84, "0": 0.53, "-1": 1.42}, "formation_energy_with_fermi_level_in_mid_gap_eV": -0.3, "growth_for_these_energies": {"favours_the_defect": "most", "chemical_potentials_from_elements_at_0_K_eV": {"Cu": -0.85, "Zn": -1.99}, "in_equilibrium_with": ["elemental S", "solid P₂S₇ from the Materials Project", "solid CuZnPS₄ from our own calculations"]}, "unpaired_electrons": {"0": 1, "-1": 0}, "capture_of_a_carrier": {"charge_before": 0, "captures": "electron", "zero_phonon_line_eV": 2.56, "relaxation_energy_eV": 0.24, "mean_phonon_energy_meV": 42, "huang_rhys_factor": 5.6, "classical_barrier_to_nonradiative_capture_eV": 5.67, "emission_peak_if_radiative_eV": 2.32, "emission_width_at_300_K_eV": 0.29}}, "ground_state": {"method": "r²SCAN", "program": "our DFT code", "energy_above_hull_meV_per_atom": 0, "magnetic_order": "none"}, "notes_on_the_results": {"notes": ["Charges from +3 to −3 were calculated, in a supercell of 52 atoms whose images lie 11.1 Å apart. There, at one mean-value k-point, away from Γ, VASP relaxed 28 defect structures with PBEsol, and then, with r²SCAN, the best at each charge that the defect held. A relaxation stops, often at its first step in the second functional, once it is predicted to gain under 4 meV more in the first or 8 meV in the second, and that gain is counted. One that runs out of steps may have up to 50 meV left. The size correction (after Kumagai and Oba) uses a static permittivity of 8.0 to 9.2 by axis. Of two sites it is on the one that is lowest at a charge of −1, by 0.21 eV in PBEsol. Its other charges were started only there, and on another site its levels may differ.", "Aligned by the mean electrostatic potential, HSE06's valence-band top lies 0.44 eV below r²SCAN's, and its conduction-band bottom 0.30 eV above r²SCAN's, whose gap is 2.72 eV with the supercell's settings. Unless it is said below, a deep level stays put while those edges move, so its depth changes by that edge's shift.", "No positive state was found to be stable in the gap (though the crossing (+1/0) lies only 0.31 eV inside the valence band).", "At a charge of −1, it has 4 S at 2.29 Å, where Zn had 4 S at 2.34 Å. At a charge of 0, with one unpaired electron and 41% of the atoms' spin on one Cu, it has 4 S at 2.29 Å, where Zn had 4 S at 2.34 Å. At a charge of −3, it has 4 S at 2.29 Å, where Zn had 4 S at 2.34 Å, and 2 S atoms have moved 0.7 to 0.8 Å off their sites.", "At a charge of 0 the defect can capture an electron from the conduction-band bottom, which frees 2.56 eV. The atoms then move, by 1.8 amu^½ Å in mass-weighted distance, and give 0.24 eV to phonons, so the emission peaks at 2.32 eV. Of that relaxation, 0.13 eV is the correction for the cell's size, mostly for the ions' polarisation beyond it. The motion and its forces are only those within the cell. By the forces that set off that motion, the phonons' mean energy is 42 meV, and so the Huang–Rhys factor is 5.6. That makes the band 0.24 eV wide at half its height in the cold, and 0.29 eV at 300 K. The two states' parabolas cross 5.7 eV up, which is the classical barrier to capture without light. Any error in HSE06's gap passes into these energies. Stiff modes rule the phonons' mean energy, so the Huang–Rhys factor is a lower bound. This isn't the light of a transition within Cu's own d or f shells, which wasn't calculated. The electron is taken from its band's edge, though by this method it first traps itself in this crystal, by 0.42 eV, which would lower the zero-phonon line by as much. In our tests in GaN, this method's emission peaks were 0.15 to 0.9 eV too low.", "At a charge of −3, but for the move of the conduction-band bottom to HSE06's, electrons are bound hardly more deeply than in the perfect crystal, if at all, and may lie on the host. So that charge isn't counted. Whether a charge more negative than −1 is stable isn't known, since that turns on an energy that this method can't give.", "These numbers aren't settled, and are only for information. With the Fermi level at the valence-band top, the formation energy came out at 4.76 eV at a charge of −2 and 7.56 eV at −3. Counted from the valence-band top, the runs put the level (−1/−3) at 3.07 eV.", "With the Fermi level at the valence-band top, the formation energy is 1.66 eV at a charge of +3. By these runs that charge is never stable, and in a larger cell the defect may not keep it.", "With the Fermi level less than 2.03 eV below the conduction-band bottom its energy is below zero, so it would form until it had pushed the Fermi level back.", "At a charge of +1, where it isn't stable, the last carriers may be the band's own, which only so small a cell holds near the defect. Only the nearest neighbours are listed, so longer bonds may be left out. HSE06 often makes so wide a gap too narrow, by a few tenths of an eV or, in the widest, by over 2 eV, so levels may lie further from one edge or both than is given, and one just inside the true gap may be missed. The edges' error also passes into the formation energies of charged states, and of those with a shallow or localised carrier."]}, "run_times": {"this_property": ["Our DFT code, r²SCAN single point (26 atoms, 3×3×3 k-mesh): 17 s on 4 vCPUs (AMD EPYC).", "Our DFT code, HSE06 single point with band energies (26 atoms, 3×3×3 k-mesh, bands at 1 k-point): 2.6 min on 16 vCPUs (AMD EPYC).", "Our DFT code, r²SCAN single point with band energies (26 atoms, 32 k-points, bands at 4 k-points): 17 s on 4 vCPUs (AMD EPYC).", "Our DFT code, r²SCAN DFPT Γ-point phonons, permittivity and Born charges with their ground state (26 atoms, 36 k-points, further k-points of its own for the field's response): 1.7 min on 16 vCPUs (AMD EPYC).", "pydefect, finite-size charge corrections, 40 runs: 2 to 4 s each on 4 vCPUs, summing to 90 s.", "Its runs, timed or not, include those on the perfect crystal, and any on an element, but not those behind its hull of competing phases."]}}